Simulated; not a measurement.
{"film": "amorphous TiSi₂O₆", "gas": "H₂O", "bond": "Ti–O", "reaction": "Ti–O + H₂O → Ti–OH + H–O", "method": "Plane-wave PAW DFT in VASP 6.6.1, at Γ, in fixed periodic cells with one molecule and no spin. The learned potential PET-MAD, with D3(BJ), proposed paths from each bond's roomiest sides, chose the bonds that DFT repeats, and chose the optimiser's steps. r²SCAN+rVV10 converged every minimum and saddle on its own forces at 400 eV, and relaxed down both sides of each saddle. Vibrations, and the energies that an outcome or a doubt quotes, are also at those settings. The other energies are single points at those structures, at 600 eV and with harder PAW datasets for most non-metals, in r²SCAN+rVV10, r²SCAN, rev-vdW-DF2 and PBE0-D3(BJ), of which the last three may prefer other structures. The top and the products were also tried as a triplet and with opposed spins, in r²SCAN+rVV10.", "cells": "The film is modelled by 5 periodic cells, with no surface, which were chosen from 8 for a low energy and a wide gap. They were quenched from the melt, with springs to keep hot anions from pairing: 3 by the learned potential NEP89, under 1 GPa, at a median of about 10 K/ps and 2 by the learned potential PET-MAD-S 1.6 at a median of about 300 K/ps. The learned potential PET-MAD-S 1.6 then annealed each briefly and kept whichever of 210 or more local disturbances lowered it, and r²SCAN+rVV10 relaxed it to zero stress. This record uses 3 of them, with their atoms relaxed again in VASP.", "atoms_in_a_cell": {"O": 72, "Si": 24, "Ti": 12}, "check_against_measurements": "These reactions missed our check against the literature, which is thin, and covers only H₂O and H₂ at Si–O, Ge–O, Si–Si and Si–N. With zero-point energies, r²SCAN+rVV10's lowest energies of reaction were 0.5 to 1.6 eV under four measured enthalpies, in silica, a sodium silicate and amorphous silicon, with one sign right. That mean error of 1.1 eV, or 530% of their size, misses both our first mark of 35% and the looser 0.3 eV that replaced it. Looking afterwards, we found each measured value between our lowest and typical ones, so these quickly made cells' most strained bonds are probably weaker than those that such measurements see. Only two of three measured orders were right, as H₂ came out harder to free from silicon than from its nitride. Two barriers met their mark of 25% on average, which says little: H₂'s release from silicon was 36% too high, and SiO₂'s typical barrier for H₂O matched a value that a model only extrapolates from the growth of cracks.", "known_errors": "In 14 such reactions of small molecules, all four functionals put the top too low against CCSD(T), by 0.16 to 0.23 eV on average (12 to 18%). So their agreement doesn't bound the error, and a rate may be 10³ to 10⁴ times too high at 25 °C, though tunnelling would raise the true one. Their energies of reaction were 0.03 to 0.05 eV off (4 to 8%). At 26 bonds in films, none of them a sulphide or selenide, our second DFT code agreed in r²SCAN+rVV10 to about 0.01 eV (1 to 2%). So did a 2×2×2 mesh, but for In₂O₃ and silicon's Si–Si, where it was 0.05 to 0.08 eV higher (3 to 13%). The search can miss the molecule's lowest pose near a bond, which leaves a barrier too low. The rest is by the learned potential. In a cell twice as wide, tops moved by 0.05 eV on average (3%) and products by 0.08 eV (13%), mostly down. The choice of random bonds leaves a typical value unsure by about 0.2 eV (11% of a top, and 27% of an energy of reaction), and a lowest value depends on these cells' few most strained bonds. The search is less sure in a film with a metal. In three of six such cases, twice the effort found a top or products 0.3 to 0.4 eV lower (about half the lowest values' mean size). It moved medians by up to 0.4 eV (45% of their mean size) for H₂O, and by up to 1.9 eV (160%) for HBr in Al₂O₃, so a large molecule's typical values in a dense film mean little.", "definitions": "The molecule H–Y splits across one of the film's bonds M–X, to give M–Y and X–H. Here M is Ti, X is O, and Y is the molecule's O. At a metal, Y usually ends among several cations, of which M is only one and needn't be the nearest, so a film's different bonds can give much the same products. Energies over the free gas include the strain of making room in a cell of fixed volume, which a surface would spare, and which can outweigh the bonds' own energies in a dense film or for a large molecule. The molecule reacts alone, inside the film. A second molecule, a surface, a charge or a radical can lower the barrier greatly. Other reactions, as where H goes to an atom that isn't bonded to M, weren't searched, and may be easier or end lower. These products too may lie lower once they have moved further apart. The top is the path's highest saddle, and the barrier counts from the lowest minimum found before it, which is usually the intact molecule near the bond or bound to M. Its way through the film to that minimum isn't included, and may be the slower step. The potential also proposed other forms of the molecule and of the products near the path's two ends, and the ways between those and the path weren't followed. The energy of reaction is that of the products' lowest form found. Where the film relaxed lower once the gas was taken away, energies count from that. Rates are for one bond, by harmonic transition-state theory, with no tunnelling or back reaction. Only the molecule, M, X and X's own H vibrate, none more softly than 60 cm⁻¹. A prefactor goes with the barrier as given, and so holds the zero-point term. The rate at 1 bar is the rate once there times the chance that a molecule is there, in equilibrium with an ideal gas, and free energies have each gas at 1 bar. The film needn't last at these temperatures.", "search": "The cells have 161 such bonds. The potential searched 24 at random, and 24 more whose tops or products were their cell's lowest in a quicker look at the rest. At the random ones it found a saddle at 22, the molecule falling apart once it was put there at 1 and products that didn't last at 1. Those counts aren't DFT's.", "summary_eV": {"the lowest top over the free gas": {"r²SCAN+rVV10": -0.59, "r²SCAN": -0.37, "rev-vdW-DF2": -0.36, "PBE0-D3(BJ)": -0.48}, "the barrier at the bond with the lowest top": {"r²SCAN+rVV10": 0.51, "r²SCAN": 0.51, "rev-vdW-DF2": 0.52, "PBE0-D3(BJ)": 0.52}, "the lowest energy of reaction": {"r²SCAN+rVV10": -1.66, "r²SCAN": -1.42, "rev-vdW-DF2": -1.34, "PBE0-D3(BJ)": -1.56}, "a typical top over the free gas": {"r²SCAN+rVV10": 0.37, "r²SCAN": 0.57, "rev-vdW-DF2": 0.49, "PBE0-D3(BJ)": 0.51, "note": "It's over 3 bonds. M and X stay bonded at 3 of them. A doubt at one of them: The path's own end is only 0.10 eV under its top, so the way on to the products' lowest form may pass higher."}, "a typical barrier": {"note": "None is given at a metal, where it would mostly measure dragging a bound molecule from another cation to a crowded bond."}, "a typical energy of reaction": {"r²SCAN+rVV10": -0.04, "r²SCAN": 0.17, "rev-vdW-DF2": 0.11, "PBE0-D3(BJ)": 0.13, "note": "It's over 3 bonds. M and X stay bonded at 3 of them."}}, "methods_agree_on": {"the sign of the lowest energy of reaction": true, "the sign of a typical energy of reaction": false, "the order of the bonds' tops": true, "the order of their energies of reaction": true}, "bonds": [{"cell": 1, "atoms_M_and_X": [105, 4], "chosen_for": "being typical", "outcome": "The path has one saddle. M and X stay bonded in the products.", "over_the_free_gas_and_the_bare_film_eV": {"before the top": {"r²SCAN+rVV10": -0.9, "r²SCAN": -0.68, "rev-vdW-DF2": -0.73, "PBE0-D3(BJ)": -0.78}, "top": {"r²SCAN+rVV10": 0.39, "r²SCAN": 0.6, "rev-vdW-DF2": 0.52, "PBE0-D3(BJ)": 0.52}, "products": {"r²SCAN+rVV10": -0.01, "r²SCAN": 0.22, "rev-vdW-DF2": 0.1, "PBE0-D3(BJ)": 0.2}}, "barrier_eV": {"r²SCAN+rVV10": 1.29, "r²SCAN": 1.28, "rev-vdW-DF2": 1.25, "PBE0-D3(BJ)": 1.3}, "r²SCAN+rVV10": {"zero-point_energies_to_add_eV": {"before the top": 0.12, "top": 0.07, "products": 0.09}, "top's_imaginary_wavenumber_with_the_rest_of_the_film_held_per_cm": 207, "film_relaxed_lower_by_eV": 0.05, "bare_film": {"M's_neighbours_Å": "O 1.76, O 1.79, O 1.81, O 1.93", "X's_neighbours_Å": "Si 1.62, Ti 1.79", "angles_at_X_from_M_degrees": [165], "distances_Å": {"M–X": 1.79}, "Bader_charges": {"M": 2.28, "X": -1.39}, "gap_at_Γ_eV": {"r²SCAN+rVV10": 3.67, "PBE0-D3(BJ)": 5.76}}, "before the top": {"distances_Å": {"M–X": 1.81, "M–Y": 2.2, "Y–H": 0.98, "X–H": 2.7}, "Bader_charges": {"M": 2.33, "X": -1.41, "Y": -1.31, "H": 0.66}, "Y's_neighbours_Å": "H 0.98, H 0.98, Ti 2.20", "other_bonds_changed": {"made": {"O–Ti": 1}}, "gap_at_Γ_eV": {"r²SCAN+rVV10": 3.74, "PBE0-D3(BJ)": 5.85}}, "top": {"distances_Å": {"M–X": 2.13, "M–Y": 1.84, "Y–H": 1.78, "X–H": 1.0}, "Bader_charges": {"M": 2.29, "X": -1.47, "Y": -1.23, "H": 0.67}, "other_bonds_changed": {"made": {"O–Ti": 1}}, "gap_at_Γ_eV": {"r²SCAN+rVV10": 3.74, "PBE0-D3(BJ)": 5.83}}, "products": {"distances_Å": {"M–X": 2.18, "M–Y": 1.82, "Y–H": 3.23, "X–H": 0.99}, "Bader_charges": {"M": 2.31, "X": -1.46, "Y": -1.18, "H": 0.67}, "Y's_neighbours_Å": "H 0.98, Ti 1.82", "other_bonds_changed": {"made": {"O–Ti": 1}}, "gap_at_Γ_eV": {"r²SCAN+rVV10": 3.62, "PBE0-D3(BJ)": 5.75}}, "atoms_about_M_at_the_top_Å": "Ti(M) 0.00 0.00 0.00; O 1.54 -0.02 -0.85; O -0.71 1.61 -0.41; O(Y) -0.96 -0.84 -1.33; O 1.00 0.54 1.79; O(X) -0.33 -1.98 0.71; H(H) -0.39 -2.16 -0.27; H -1.90 -0.75 -1.58; O -1.77 1.34 -2.89; Si -1.26 -3.17 1.40; O 0.64 -3.70 -1.43; O -2.81 -2.99 1.00; O -3.71 -0.79 -1.95; O -1.05 -3.00 2.97; O -0.65 -4.52 0.77; Si 0.55 -4.84 -0.28", "rates": {"25 °C": {"log10_prefactor_per_s": 13.5, "log10_rate_once_there_per_s": -8.3, "log10_rate_at_1_bar_per_s": -8.3, "its_range_over_the_methods": [-8.5, -7.7], "free_energy_of_reaction_eV": 0.52}, "400 °C": {"log10_prefactor_per_s": 13.1, "log10_rate_once_there_per_s": 3.5, "log10_rate_at_1_bar_per_s": 1.5, "its_range_over_the_methods": [-0.2, 1.5], "free_energy_of_reaction_eV": 1.13}, "900 °C": {"log10_prefactor_per_s": 13.0, "log10_rate_once_there_per_s": 7.5, "log10_rate_at_1_bar_per_s": 3.0, "its_range_over_the_methods": [2.1, 3.0], "free_energy_of_reaction_eV": 1.9}}}}, {"cell": 2, "atoms_M_and_X": [99, 37], "chosen_for": "being typical", "outcome": "The path has one saddle. The barrier counts from another minimum of the molecule's, which lies 0.05 eV under the path's start. The molecule rests on another atom than M, and the barrier includes its move from there, where it may split more easily. With the rest of the film held, the reacting atoms have no unstable vibration at the top, so their softest stands in for it, and any rate is rougher. The products' lowest form is 0.52 eV under the path's own end. M and X stay bonded in the products.", "over_the_free_gas_and_the_bare_film_eV": {"before the top": {"r²SCAN+rVV10": -0.72, "r²SCAN": -0.53, "rev-vdW-DF2": -0.57, "PBE0-D3(BJ)": -0.63}, "top": {"r²SCAN+rVV10": 0.46, "r²SCAN": 0.67, "rev-vdW-DF2": 0.57, "PBE0-D3(BJ)": 0.59}, "products": {"r²SCAN+rVV10": -0.15, "r²SCAN": 0.07, "rev-vdW-DF2": 0.02, "PBE0-D3(BJ)": 0.01}}, "barrier_eV": {"r²SCAN+rVV10": 1.18, "r²SCAN": 1.2, "rev-vdW-DF2": 1.14, "PBE0-D3(BJ)": 1.22}, "r²SCAN+rVV10": {"zero-point_energies_to_add_eV": {"before the top": 0.13, "top": 0.05, "products": 0.1}, "bare_film": {"M's_neighbours_Å": "O 1.80, O 1.82, O 1.87, O 1.92, O 2.04", "X's_neighbours_Å": "Si 1.63, Ti 1.80", "angles_at_X_from_M_degrees": [123], "distances_Å": {"M–X": 1.8}, "Bader_charges": {"M": 2.31, "X": -1.35}, "gap_at_Γ_eV": {"r²SCAN+rVV10": 3.83, "PBE0-D3(BJ)": 5.93}}, "before the top": {"distances_Å": {"M–X": 1.82, "M–Y": 4.93, "Y–H": 0.98, "X–H": 4.68}, "Bader_charges": {"M": 2.31, "X": -1.36, "Y": -1.3, "H": 0.67}, "Y's_neighbours_Å": "H 0.97, H 0.98, Ti 2.24", "other_bonds_changed": {"made": {"Ti–O(Y)": 1}}, "gap_at_Γ_eV": {"r²SCAN+rVV10": 3.8, "PBE0-D3(BJ)": 5.88}}, "top": {"distances_Å": {"M–X": 2.14, "M–Y": 1.93, "Y–H": 1.66, "X–H": 1.0}, "Bader_charges": {"M": 2.35, "X": -1.48, "Y": -1.23, "H": 0.69}, "gap_at_Γ_eV": {"r²SCAN+rVV10": 3.32, "PBE0-D3(BJ)": 5.43}}, "products": {"distances_Å": {"M–X": 2.09, "M–Y": 2.22, "Y–H": 2.64, "X–H": 1.01}, "Bader_charges": {"M": 2.32, "X": -1.47, "Y": -1.25, "H": 0.67}, "Y's_neighbours_Å": "H 0.97, Ti 2.04, Ti 2.22", "other_bonds_changed": {"made": {"Ti–O(Y)": 1}}, "gap_at_Γ_eV": {"r²SCAN+rVV10": 3.6, "PBE0-D3(BJ)": 5.69}}, "atoms_about_M_at_the_top_Å": "Ti(M) 0.00 0.00 0.00; O 0.46 1.47 -1.00; O -1.87 0.01 0.23; O(Y) 1.86 -0.28 0.44; O -0.03 -0.95 -1.69; O -0.02 1.30 1.59; O(X) 0.26 -1.94 0.86; H(H) 1.24 -1.78 0.78; H 2.54 0.39 0.57; Ti 0.90 0.65 -2.75; O -0.60 -0.98 3.15; Si -0.29 -2.37 2.35; O 1.98 -2.59 -1.09; O -1.55 -3.29 2.02; O 0.83 -3.31 3.03; O 2.72 -4.00 1.23; Si 2.41 -3.65 2.79", "rates": {"25 °C": {"log10_prefactor_per_s": 14.2, "log10_rate_once_there_per_s": -5.8, "log10_rate_at_1_bar_per_s": -5.8, "its_range_over_the_methods": [-6.9, -5.4], "free_energy_of_reaction_eV": 0.42}, "400 °C": {"log10_prefactor_per_s": 13.7, "log10_rate_once_there_per_s": 4.8, "log10_rate_at_1_bar_per_s": 1.3, "its_range_over_the_methods": [-0.2, 1.3], "free_energy_of_reaction_eV": 1.06}, "900 °C": {"log10_prefactor_per_s": 13.5, "log10_rate_once_there_per_s": 8.5, "log10_rate_at_1_bar_per_s": 3.2, "its_range_over_the_methods": [2.3, 3.2], "free_energy_of_reaction_eV": 1.88}}}, "doubts": ["Some of these results are doubtful; see the notes after them."], "notes_on_the_results": {"doubts": ["The path's own end is only 0.10 eV under its top, so the way on to the products' lowest form may pass higher."]}}, {"cell": 2, "atoms_M_and_X": [101, 16], "chosen_for": "being typical", "outcome": "The path has one saddle. The barrier counts from another minimum of the molecule's, which lies 0.11 eV under the path's start. M and X stay bonded in the products.", "over_the_free_gas_and_the_bare_film_eV": {"before the top": {"r²SCAN+rVV10": -0.55, "r²SCAN": -0.35, "rev-vdW-DF2": -0.41, "PBE0-D3(BJ)": -0.35}, "top": {"r²SCAN+rVV10": 0.26, "r²SCAN": 0.45, "rev-vdW-DF2": 0.38, "PBE0-D3(BJ)": 0.4}, "products": {"r²SCAN+rVV10": 0.04, "r²SCAN": 0.23, "rev-vdW-DF2": 0.2, "PBE0-D3(BJ)": 0.17}}, "barrier_eV": {"r²SCAN+rVV10": 0.8, "r²SCAN": 0.8, "rev-vdW-DF2": 0.8, "PBE0-D3(BJ)": 0.76}, "r²SCAN+rVV10": {"zero-point_energies_to_add_eV": {"before the top": 0.12, "top": -0.01, "products": 0.09}, "top's_imaginary_wavenumber_with_the_rest_of_the_film_held_per_cm": 634, "bare_film": {"M's_neighbours_Å": "O 1.77, O 1.81, O 1.83, O 1.83", "X's_neighbours_Å": "Si 1.61, Ti 1.81", "angles_at_X_from_M_degrees": [155], "distances_Å": {"M–X": 1.81}, "Bader_charges": {"M": 2.31, "X": -1.4}, "gap_at_Γ_eV": {"r²SCAN+rVV10": 3.83, "PBE0-D3(BJ)": 5.93}}, "before the top": {"distances_Å": {"M–X": 1.81, "M–Y": 2.08, "Y–H": 0.99, "X–H": 3.57}, "Bader_charges": {"M": 2.36, "X": -1.38, "Y": -1.3, "H": 0.68}, "Y's_neighbours_Å": "H 0.97, H 0.99, Ti 2.08", "other_bonds_changed": {"made": {"O–Ti": 1}}, "gap_at_Γ_eV": {"r²SCAN+rVV10": 3.55, "PBE0-D3(BJ)": 5.63}}, "top": {"distances_Å": {"M–X": 2.12, "M–Y": 1.96, "Y–H": 1.24, "X–H": 1.17}, "Bader_charges": {"M": 2.33, "X": -1.49, "Y": -1.27, "H": 0.66}, "gap_at_Γ_eV": {"r²SCAN+rVV10": 3.79, "PBE0-D3(BJ)": 5.88}}, "products": {"distances_Å": {"M–X": 2.22, "M–Y": 1.87, "Y–H": 1.81, "X–H": 0.99}, "Bader_charges": {"M": 2.33, "X": -1.48, "Y": -1.22, "H": 0.69}, "Y's_neighbours_Å": "H 0.97, Ti 1.87", "gap_at_Γ_eV": {"r²SCAN+rVV10": 3.66, "PBE0-D3(BJ)": 5.78}}, "atoms_about_M_at_the_top_Å": "Ti(M) 0.00 0.00 0.00; O -0.70 1.56 -0.55; O -0.73 -1.18 -1.17; O -0.74 -0.04 1.67; O(Y) 1.70 -0.48 0.86; O(X) 1.69 0.48 -1.18; H(H) 2.12 0.09 -0.16; H 1.94 -0.23 1.76; Si 2.57 0.99 -2.42; O 1.98 -3.30 0.83; O 4.15 0.72 0.48; O 2.01 0.28 -3.78; O 2.49 2.59 -2.62; O 3.54 -0.17 2.88; O 4.13 0.57 -2.14; Si 4.47 -0.44 1.59; O 4.22 -1.94 1.12", "rates": {"25 °C": {"log10_prefactor_per_s": 14.7, "log10_rate_once_there_per_s": 1.1, "log10_rate_at_1_bar_per_s": 0.8, "its_range_over_the_methods": [-2.3, 0.8], "free_energy_of_reaction_eV": 0.56}, "400 °C": {"log10_prefactor_per_s": 13.6, "log10_rate_once_there_per_s": 7.6, "log10_rate_at_1_bar_per_s": 3.1, "its_range_over_the_methods": [1.6, 3.1], "free_energy_of_reaction_eV": 1.14}, "900 °C": {"log10_prefactor_per_s": 13.3, "log10_rate_once_there_per_s": 9.8, "log10_rate_at_1_bar_per_s": 4.0, "its_range_over_the_methods": [3.2, 4.0], "free_energy_of_reaction_eV": 1.88}}}}, {"cell": 3, "atoms_M_and_X": [100, 42], "chosen_for": "a low top", "outcome": "The path has one saddle. M and X stay bonded in the products.", "over_the_free_gas_and_the_bare_film_eV": {"before the top": {"r²SCAN+rVV10": -1.36, "r²SCAN": -1.14, "rev-vdW-DF2": -1.2, "PBE0-D3(BJ)": -1.21}, "top": {"r²SCAN+rVV10": -0.4, "r²SCAN": -0.15, "rev-vdW-DF2": -0.18, "PBE0-D3(BJ)": -0.2}, "products": {"r²SCAN+rVV10": -1.27, "r²SCAN": -1.03, "rev-vdW-DF2": -0.97, "PBE0-D3(BJ)": -1.12}}, "barrier_eV": {"r²SCAN+rVV10": 0.96, "r²SCAN": 0.99, "rev-vdW-DF2": 1.02, "PBE0-D3(BJ)": 1.02}, "r²SCAN+rVV10": {"zero-point_energies_to_add_eV": {"before the top": 0.12, "top": 0.01, "products": 0.08}, "top's_imaginary_wavenumber_with_the_rest_of_the_film_held_per_cm": 597, "film_relaxed_lower_by_eV": 0.09, "bare_film": {"M's_neighbours_Å": "O 1.75, O 1.79, O 1.82, O 1.90", "X's_neighbours_Å": "Ti 1.75, Ti 1.91", "angles_at_X_from_M_degrees": [99], "distances_Å": {"M–X": 1.75}, "Bader_charges": {"M": 2.23, "X": -1.03}, "gap_at_Γ_eV": {"r²SCAN+rVV10": 3.71, "PBE0-D3(BJ)": 5.79}}, "before the top": {"distances_Å": {"M–X": 1.78, "M–Y": 2.11, "Y–H": 0.99, "X–H": 2.76}, "Bader_charges": {"M": 2.28, "X": -1.05, "Y": -1.29, "H": 0.67}, "Y's_neighbours_Å": "H 0.98, H 0.99, Ti 2.11", "other_bonds_changed": {"made": {"O–Ti": 1}}, "gap_at_Γ_eV": {"r²SCAN+rVV10": 3.85, "PBE0-D3(BJ)": 5.95}}, "top": {"distances_Å": {"M–X": 1.98, "M–Y": 2.15, "Y–H": 1.13, "X–H": 1.3}, "Bader_charges": {"M": 2.25, "X": -1.17, "Y": -1.3, "H": 0.65}, "other_bonds_changed": {"made": {"O–Ti": 4, "Ti–O(Y)": 1}, "parted": {"O–Ti": 1}}, "gap_at_Γ_eV": {"r²SCAN+rVV10": 3.78, "PBE0-D3(BJ)": 5.88}}, "products": {"distances_Å": {"M–X": 2.01, "M–Y": 1.9, "Y–H": 2.95, "X–H": 0.97}, "Bader_charges": {"M": 2.3, "X": -1.27, "Y": -1.25, "H": 0.65}, "Y's_neighbours_Å": "H 0.97, Ti 1.90, Ti 2.16", "other_bonds_changed": {"made": {"O–Ti": 2, "Ti–O(Y)": 1}, "parted": {"O–Ti": 1}}, "gap_at_Γ_eV": {"r²SCAN+rVV10": 3.65, "PBE0-D3(BJ)": 5.69}}, "atoms_about_M_at_the_top_Å": "Ti(M) 0.00 0.00 0.00; O -0.47 1.65 0.34; O 0.34 -0.88 1.51; O -1.60 -0.06 -1.14; O(X) 0.66 -1.05 -1.54; H(H) 1.67 -0.28 -1.27; O(Y) 1.94 0.64 -0.66; H 2.79 0.54 -0.20; Ti -1.33 2.17 -1.28; Ti -0.92 -1.20 -2.47; O 0.21 2.01 -2.22; Ti 2.06 2.27 -2.26; O -1.27 -2.91 -2.14; O -0.52 -0.45 -4.06; O 2.30 3.55 -1.04; O 4.30 -0.89 -1.44; O 3.73 1.48 -2.35", "rates": {"25 °C": {"log10_prefactor_per_s": 14.4, "log10_rate_once_there_per_s": -1.8, "log10_rate_at_1_bar_per_s": -1.8, "its_range_over_the_methods": [-2.8, -1.8], "free_energy_of_reaction_eV": -0.75}, "400 °C": {"log10_prefactor_per_s": 13.5, "log10_rate_once_there_per_s": 6.3, "log10_rate_at_1_bar_per_s": 6.3, "its_range_over_the_methods": [5.6, 6.3], "free_energy_of_reaction_eV": -0.16}, "900 °C": {"log10_prefactor_per_s": 13.2, "log10_rate_once_there_per_s": 9.1, "log10_rate_at_1_bar_per_s": 6.5, "its_range_over_the_methods": [5.4, 6.5], "free_energy_of_reaction_eV": 0.58}}}}, {"cell": 3, "atoms_M_and_X": [107, 32], "chosen_for": "a low top and low products", "outcome": "The path has one saddle.", "over_the_free_gas_and_the_bare_film_eV": {"before the top": {"r²SCAN+rVV10": -1.1, "r²SCAN": -0.88, "rev-vdW-DF2": -0.88, "PBE0-D3(BJ)": -0.99}, "top": {"r²SCAN+rVV10": -0.59, "r²SCAN": -0.37, "rev-vdW-DF2": -0.36, "PBE0-D3(BJ)": -0.48}, "products": {"r²SCAN+rVV10": -1.66, "r²SCAN": -1.42, "rev-vdW-DF2": -1.34, "PBE0-D3(BJ)": -1.56}}, "barrier_eV": {"r²SCAN+rVV10": 0.51, "r²SCAN": 0.51, "rev-vdW-DF2": 0.52, "PBE0-D3(BJ)": 0.52}, "r²SCAN+rVV10": {"zero-point_energies_to_add_eV": {"before the top": 0.14, "top": 0.01, "products": 0.12}, "top's_imaginary_wavenumber_with_the_rest_of_the_film_held_per_cm": 846, "bare_film": {"M's_neighbours_Å": "O 1.75, O 1.82, O 2.00, O 2.08, O 2.18, O 2.37", "X's_neighbours_Å": "Ti 1.77, Ti 2.11, Ti 2.18", "angles_at_X_from_M_degrees": [92, 98], "distances_Å": {"M–X": 2.18}, "Bader_charges": {"M": 2.3, "X": -1.17}, "gap_at_Γ_eV": {"r²SCAN+rVV10": 3.71, "PBE0-D3(BJ)": 5.79}}, "before the top": {"distances_Å": {"M–X": 3.46, "M–Y": 2.42, "Y–H": 0.99, "X–H": 2.52}, "Bader_charges": {"M": 2.29, "X": -1.09, "Y": -1.32, "H": 0.68}, "Y's_neighbours_Å": "H 0.98, H 0.99, Ti 2.23, Ti 2.42", "other_bonds_changed": {"made": {"Ti–O(Y)": 1}}, "gap_at_Γ_eV": {"r²SCAN+rVV10": 3.56, "PBE0-D3(BJ)": 5.6}}, "top": {"distances_Å": {"M–X": 3.36, "M–Y": 2.16, "Y–H": 1.17, "X–H": 1.28}, "Bader_charges": {"M": 2.33, "X": -1.17, "Y": -1.3, "H": 0.63}, "other_bonds_changed": {"made": {"Ti–O(Y)": 1}}, "gap_at_Γ_eV": {"r²SCAN+rVV10": 3.91, "PBE0-D3(BJ)": 5.97}}, "products": {"distances_Å": {"M–X": 3.61, "M–Y": 2.03, "Y–H": 3.56, "X–H": 0.98}, "Bader_charges": {"M": 2.32, "X": -1.25, "Y": -1.24, "H": 0.65}, "Y's_neighbours_Å": "H 0.98, Ti 1.97, Ti 2.03", "other_bonds_changed": {"made": {"O–Ti": 1, "Ti–O(Y)": 1}}, "gap_at_Γ_eV": {"r²SCAN+rVV10": 3.81, "PBE0-D3(BJ)": 5.89}}, "atoms_about_M_at_the_top_Å": "Ti(M) 0.00 0.00 0.00; O 1.53 0.29 -0.81; O -0.39 1.63 0.73; O -1.26 -0.33 -1.47; O 0.46 -2.05 0.15; O -1.74 -0.76 1.01; O(Y) 0.96 -0.29 1.91; H(H) 2.10 -0.13 1.70; H 0.57 0.00 2.75; Ti 2.05 -2.14 1.27; O(X) 3.09 -0.68 1.11; O -1.39 0.75 3.04; Ti 3.42 0.42 -0.66; O 2.58 -3.33 0.03; O 3.80 1.85 0.40; O 2.97 1.81 2.94; O 1.96 -2.91 2.91; O 4.85 -0.67 -0.85; Si 4.27 1.93 1.94", "rates": {"25 °C": {"log10_prefactor_per_s": 14.8, "log10_rate_once_there_per_s": 6.1, "log10_rate_at_1_bar_per_s": 6.1, "its_range_over_the_methods": [6.0, 6.2], "free_energy_of_reaction_eV": -1.08}, "400 °C": {"log10_prefactor_per_s": 13.8, "log10_rate_once_there_per_s": 9.9, "log10_rate_at_1_bar_per_s": 9.0, "its_range_over_the_methods": [7.2, 9.0], "free_energy_of_reaction_eV": -0.45}, "900 °C": {"log10_prefactor_per_s": 13.5, "log10_rate_once_there_per_s": 11.3, "log10_rate_at_1_bar_per_s": 7.2, "its_range_over_the_methods": [6.2, 7.2], "free_energy_of_reaction_eV": 0.35}}}}], "run_times": ["r²SCAN+rVV10 relaxation of the film alone, in VASP, 3 runs (108 atoms): 319 to 520 s each on 16 vCPUs (AMD EPYC).", "a search for the reaction's paths with the learned potential PET-MAD and D3(BJ), 3 runs (111 atoms): 2,498 to 7,800 s each on 8 vCPUs (AMD EPYC).", "r²SCAN+rVV10 search for the saddle and its two sides, in VASP, with the learned potential PET-MAD choosing the steps, 5 runs (111 atoms): 2,179 to 5,063 s each on 16 vCPUs (AMD EPYC, Intel Xeon).", "r²SCAN+rVV10 relaxation of the products, in VASP, with the learned potential PET-MAD choosing the steps, 5 runs (111 atoms): 399 to 693 s each on 16 vCPUs (AMD EPYC, Intel Xeon).", "single points in r²SCAN+rVV10, then rev-vdW-DF2, then r²SCAN, then PBE0-D3(BJ), in VASP, 20 runs (3 to 111 atoms): 158 to 6,533 s each on 16 vCPUs (AMD EPYC, Intel Xeon).", "r²SCAN+rVV10 vibrations of the reacting atoms, by finite differences, in VASP, 20 runs (108 to 111 atoms): 937 to 5,473 s each on 16 vCPUs (AMD EPYC, Intel Xeon).", "r²SCAN+rVV10 single points with no spin, opposed spins and as a triplet, in VASP, 10 runs (111 atoms): 780 to 4,346 s each on 16 vCPUs (AMD EPYC, Intel Xeon).", "r²SCAN+rVV10 relaxation of the film once the gas is taken out, in VASP, with the learned potential PET-MAD choosing the steps, 5 runs (108 atoms): 393 to 870 s each on 16 vCPUs (AMD EPYC, Intel Xeon).", "r²SCAN+rVV10 relaxation and vibrations of the free gas, in VASP (3 atoms): 507 s on 16 vCPUs (Intel Xeon)."]}